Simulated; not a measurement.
{"formula": "Rb3PaPu3S8", "space_group": "R-3m", "property": "relaxed structure and formation energy", "method": {"name": "r²SCAN+rVV10", "program": "dft", "known_error": "On compounds of Pa to Cm in our tests, with or without rVV10, it missed over 50 measured formation enthalpies by 0.07 to 0.08 eV per atom and 147 volumes by 2.2% on average."}, "notes": ["A learned potential took the relaxation's first steps, and DFT finished it. No distortion of lower symmetry was looked for, except any that an order of spins or orbitals brings, so the crystal may be unstable against one.", "The values with spin–orbit coupling rest on a further run, with no atom moved and the spins started along c. All the others leave it out. With Pa to Cm we haven't tested the coupling's effect on the formation energy against measurement, and it can differ much between functionals and between programs.", "The hull is built from a list of measured and predicted phases of these elements, in the same method. Most of those were relaxed by a learned potential and then loosely by DFT, which in a few left the potential's cell as it was.", "In our tests the cohesive energies of Th to Cm missed by up to 1 eV per atom.", "The density takes Pu's mass number as 244.", "A label such as S1 counts that element's sites, in the structure's order.", "Our list of phases has no other structure of this formula, so none was compared.", "Few compounds of Pa have been made, so a missing competing phase is likelier than usual.", "A partly filled 5f shell has several states in r²SCAN, and a calculation can end in one that is up to 0.1 eV per atom above the lowest, with another gap and another ranking of the magnetic orders.", "The moments on protactinium and plutonium are the spins alone, without the orbital moment, which opposes the spin and is usually as large or larger. The real moments on protactinium and plutonium, and their order, may be quite different, or they may vanish. With five 5f electrons plutonium's real moment is about 1 μB at most, and with six it is zero, so a larger spin here doesn't mean a larger real moment.", "Protactinium and plutonium have no stable isotopes, so this crystal is radioactive.", "r²SCAN+rVV10 can choose the wrong magnetic order, or give one to a crystal that really has none."], "caution": "Some of these results are doubtful; see the notes after them.", "structure": {"cell": {"a": 8.244, "c": 23.019}, "sites": [["Rb", "9d", 0.5, 0, 0.5], ["Pa", "3a", 0, 0, 0], ["Pu", "9e", 0.5, 0, 0], ["S", "6c", 0, 0, 0.2692], ["S", "18h", 0.1617, 0.8383, 0.0634]], "relaxed_in": "r²SCAN+rVV10", "before_relaxation": {"source": "a calculated one from the Alexandria database", "space_group": "R-3m", "cell": {"a": 8.249, "c": 23.329}, "sites": [["Rb", "9d", 0.5, 0, 0.5], ["Pa", "3a", 0, 0, 0], ["Pu", "9e", 0.5, 0, 0], ["S", "6c", 0, 0, 0.2703], ["S", "18h", 0.1598, 0.8402, 0.0616]]}}, "values": {"formation_energy_eV_per_atom": -1.949, "energy_above_hull_meV_per_atom": 9, "cohesive_energy_eV_per_atom": 4.95, "band_gap_eV": 0.21, "gap_is_direct": false, "least_direct_gap_eV": 0.23, "density_g_per_cm3": 5.43, "volume_Å3_per_atom": 30.11, "magnetic_order": "ferromagnetic", "kind_of_order_is_decided_in_this_method": false, "net_moment_μB_per_formula_unit": 16.0, "formation_energy_with_spin_orbit_eV_per_atom": -1.933, "band_gap_with_spin_orbit_eV": 0.17, "dimensions_of_bonding": 3, "is_polar": false, "nearest_neighbours_Å": {"Pa–S": 2.73, "Pu–S": 2.8, "Rb–S": 3.34}, "neighbours": {"Rb": "6 S (4 at 3.34 and 2 at 3.35 Å)", "Pa": "6 S at 2.73 Å [PaS₆ octahedron, angles 86 to 94°]", "Pu": "6 S (2 at 2.80 and 4 at 2.82 Å) [PuS₆ octahedron, angles 82 to 98°]", "S1": "3 Pu at 2.80 Å and 3 Rb at 3.35 Å", "S2": "1 Pa at 2.73 Å, 2 Pu at 2.82 Å and 2 Rb at 3.34 Å"}, "lowest_mixture_of_other_formulas": [{"formula": "RbPuS2", "space_group": "R-3m", "share_of_atoms": 0.622, "formation_energy_eV_per_atom": -1.953, "structure_is_by_analogy": true}, {"formula": "Rb2Pa2S5", "space_group": "Cmce", "share_of_atoms": 0.2, "formation_energy_eV_per_atom": -1.844, "structure_is_from": "Alexandria"}, {"formula": "PaPu2S5", "space_group": "Pnma", "share_of_atoms": 0.178, "formation_energy_eV_per_atom": -2.109, "structure_is_by_analogy": true}], "energy_above_that_mixture_meV_per_atom": 9}, "notes_on_the_results": {"notes": ["Through its 6 S, Pa shares edges with 6 Pu. Through its 6 S, Pu shares edges with 2 Pa and 4 Pu. That count leaves out Rb.", "The formation energy is relative to bcc Rb, tetragonal Pa, distorted δ-Pu (not its usual form, antiferromagnetic in r²SCAN+rVV10, unlike the real metal) and orthorhombic S₈.", "The magnetic order is undecided, since the lowest states are too close to rank with confidence.", "The band gap is indirect, from Γ to the zone-boundary point k = (0.5, 0, 0.5). Both edges of the gap belong to the majority spin. The least direct gap within one spin lies at Γ. r²SCAN puts the filled 5f levels of protactinium and plutonium too high and the empty ones too low, so the real gap may be much wider than r²SCAN's. Here k is in the reciprocal axes of the conventional cell.", "Spin–orbit coupling changes the gap by at most a third, and on average narrows the direct gaps by under a third of the least one, so the bands are taken not to be inverted by it."]}, "run_times": {"relaxation_and_ground_state": ["The learned potential PET-OMat, first guess at the structure, which DFT may not use (15 atoms): 12 s on 4 vCPUs (AMD EPYC).", "r²SCAN+rVV10 single point, 3 runs (15 atoms, spin-polarised): from 1.9 min (50 k-points, light settings) to 3.0 min (25 k-points) on 4 vCPUs (Intel Xeon), summing to 7.0 min.", "r²SCAN+rVV10 single point, 16 runs (spin-polarised): from 20 s (15 atoms, 4×4×4 k-mesh, light settings) to 5.8 min (30 atoms, 32 k-points, light settings) on 16 vCPUs, summing to 37 min.", "r²SCAN+rVV10 relaxation (15 atoms, 50 k-points, spin-polarised, 5 steps): 2.6 min on 16 vCPUs (Intel Xeon).", "r²SCAN+rVV10 single point with band energies, 3 runs (15 atoms, spin-polarised): from 33 s (98 k-points, bands at 18 k-points) to 92 s (98 k-points, bands at 51 k-points) on 16 vCPUs, summing to 3.4 min.", "r²SCAN+rVV10+SOC single point with band energies, 2 runs (15 atoms, 3×3×3 k-mesh): 3.0 min (bands at 12 k-points) and 12 min (with a search for the band edges over many further k-points) on 16 vCPUs (Intel Xeon).", "Together these used 16 vCPU-hours."]}}